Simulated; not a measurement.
{"formula": "TiO2", "space_group": "I4_1/amd", "property": "a dopant's or impurity's charge states, levels and formation energy", "of": {"defect": "interstitial Pt"}, "series": ["Guests between the atoms in TiO2 (I4_1/amd)", "Pt between the atoms in different crystals"], "results": {"r²SCAN": {"method": {"name": "r²SCAN supercell at one k-point, searched from several starting structures in PBEsol, with more supplied afterwards, corrected for its size, and set against HSE06's band edges, with the energies of the states that are stable or nearly so from a larger supercell of 144 atoms", "program": "VASP 6.6.1 for the supercells and the alignment of the band edges, and our DFT code for the host's permittivities, gap in HSE06 and competing phases, with our own scripts for the search, the relaxations and the size correction", "known_error": "As it's run here, against 10 measured levels of interstitials (all in Si or Ge), this method was 0.08 eV off on average, or 7% of the gap (18% at worst), where guessing mid-gap is 27% off. Any that it didn't find in the gap (2) count as at its edge. That passed our mark. As it's run here, against 33 measured levels of 4d and 5d metals on a site (21 in Si or Ge), this method was 0.18 eV off on average, or 14% of the gap (35% at worst), and mostly too high, where guessing mid-gap is 26% off. Any that it didn't find in the gap (5) count as at its edge. That passed our mark. The tests of the method as it's run here weren't blind: the calculation, and our rules for which values count, were refined after results on those cases had been seen, though nothing was fitted to them. Formation energies were checked only for 8 interstitial 3d metals in Si, and were 0.43 eV (16%) from measured ones on average, and mostly too low.", "formation_energies": "They are VASP's, all lowered by 0.21 eV, which is our DFT code's difference from it on single points at a charge of +2, each with its own elements. That is because VASP's PAW files here are lighter. At a charge of +7 the shifted energy still lies about 0.44 eV above our DFT code's."}, "values": {"host_band_gap_in_HSE06_eV": 3.63, "stable_charges": [4, 2], "further_charges_may_be_stable": true, "transition_levels": [{"charges": "+4/+2", "above_valence_band_eV": 1.81, "below_conduction_band_eV": 1.82}], "formation_energy_with_fermi_level_at_valence_band_top_eV": {"+4": -6.22, "+3": -3.82, "+2": -2.59}, "formation_energy_with_fermi_level_in_mid_gap_eV": 1.04, "growth_for_these_energies": {"favours_the_defect": "most", "chemical_potentials_from_elements_at_0_K_eV": {"Pt": 0.0}, "in_equilibrium_with": ["elemental Pt"]}}, "bader_charges": {"method": "Bader's partition of r²SCAN's density in our DFT code, on VASP's structures and spins, in units of e. They are usually much smaller than formal charges.", "by_the_cell's_charge": {"+7": {"guest": 2.1, "nearest_neighbours": [{"element": "O", "count": 6, "mean_charge": -0.92, "in_the_perfect_crystal": -1.19}]}, "+6": {"guest": 2.06, "nearest_neighbours": [{"element": "O", "count": 6, "mean_charge": -0.98, "in_the_perfect_crystal": -1.19}]}, "+4": {"guest": 1.53, "nearest_neighbours": [{"element": "O", "count": 6, "mean_charge": -1.1, "in_the_perfect_crystal": -1.19}]}, "+2": {"guest": 0.81, "nearest_neighbours": [{"element": "O", "count": 4, "mean_charge": -1.14, "in_the_perfect_crystal": -1.19}]}}}, "second_code": {"method": "Our DFT code repeated the stable states in r²SCAN as single points on VASP's structures and spins, with its own PAW files and its own energies of the elements. It then searched each for a lower electronic state, with the spin free and the atoms held. The structures, the band edges, any change in a larger supercell and any hydrogen-like estimate are taken from the first calculation, so those aren't checked.", "levels_above_valence_band": {"(+4/+2)": {"VASP_eV": 1.81, "dft_eV": 1.89, "difference_as_percent_of_the_gap": 2.2}}, "formation_energy_from_the_elements_in_mid_gap": {"dft_eV": 1.04, "difference_as_percent": -16.8}, "search_by_charge": {"+7": "It found no state more than 0.05 eV lower.", "+6": "It found no state more than 0.05 eV lower.", "+4": "It found no state more than 0.05 eV lower.", "+2": "It found no state more than 0.05 eV lower."}}, "g0w0": {"method": "Our DFT code ran G₀W₀ from r²SCAN, without spin–orbit coupling, on the host's own cell, with a k-mesh of 4×4×4, and on the defect's closed shells, with the supercell's 72 sites and one k-point. A closed shell's quasiparticle gives the level with the atoms held, and our own code corrects that for the cell's size, taking its charge as a point. VASP's energy of the relaxation that follows is added where an electron leaves, and subtracted where one arrives. A level that takes several electrons at once is the mean of its steps. These levels weren't converged in the cell's size or checked against measurements, and a d or f level can depend strongly on the functional from which G₀W₀ starts.", "host's_gap_eV": 3.52, "levels": {"(+4/+2)": {"r²SCAN's_level_as_percent_of_HSE06's_gap": 50, "G₀W₀'s_level_above_its_valence_band_eV": 1.69, "as_percent_of_its_gap": 48, "steps": [{"from_charge": 4, "to_charge": 3, "G₀W₀'s_level_with_the_atoms_held_eV": 3.45, "r²SCAN's_relaxation_energy_eV": 1.07, "change_in_a_larger_supercell_eV": 0.04}, {"from_charge": 2, "to_charge": 3, "G₀W₀'s_level_with_the_atoms_held_eV": 0.15, "r²SCAN's_relaxation_energy_eV": 0.85, "change_in_a_larger_supercell_eV": -0.06}]}}}}, "HSE06": {"method": {"name": "HSE06 supercell at one k-point, with the atoms relaxed from where r²SCAN left them after a search in PBEsol, and from the structures that were supplied afterwards, and corrected for its size, with r²SCAN's changes of energy in a larger supercell of 144 atoms", "program": "Our DFT code, after the semilocal runs in VASP 6.6.1, with our own scripts for the search, the relaxations and the size correction", "known_error": "As it's run here, against 9 measured levels of interstitials (all in Si or Ge), this method was 0.13 eV off on average, or 12% of the gap (28% at worst), where guessing mid-gap is 26% off. Any that it didn't find in the gap (2) count as at its edge. That missed our pass mark, since it lacked over a fifth of the levels. It gave no value for 1 more. As it's run here, against 33 measured levels of 4d and 5d metals on a site (21 in Si or Ge), this method was 0.12 eV off on average, or 10% of the gap (32% at worst), and mostly too high, where guessing mid-gap is 26% off. Any that it didn't find in the gap (6) count as at its edge. That passed our mark. The tests of the method as it's run here weren't blind: the calculation, and our rules for which values count, were refined after results on those cases had been seen, though nothing was fitted to them."}, "values": {"host_band_gap_eV": 3.67, "stable_charges": null, "transition_levels": [{"charges": "+7/+6", "above_valence_band_eV": null, "below_conduction_band_eV": null}, {"charges": "+6/+5", "above_valence_band_eV": null, "below_conduction_band_eV": null}, {"charges": "+5/+4", "above_valence_band_eV": 0.7, "below_conduction_band_eV": 2.98}, {"charges": "+4/+2", "above_valence_band_eV": 1.97, "below_conduction_band_eV": 1.7}, {"charges": "+2/+1", "above_valence_band_eV": null, "below_conduction_band_eV": null}, {"charges": "+1/0", "above_valence_band_eV": null, "below_conduction_band_eV": null}], "capture_of_a_carrier": {"charge_before": 5, "captures": "electron", "zero_phonon_line_eV": 2.98, "relaxation_energy_eV": 0.84, "mean_phonon_energy_meV": null, "huang_rhys_factor": null, "classical_barrier_to_nonradiative_capture_eV": null, "emission_peak_if_radiative_eV": 2.14, "emission_width_at_300_K_eV": null}}}, "DD-RSH-CAM": {"method": {"name": "DD-RSH-CAM supercell at one k-point, with the atoms relaxed from where r²SCAN left them after a search in PBEsol, and from the structures that were supplied afterwards, and corrected for its size, with r²SCAN's changes of energy in a larger supercell of 144 atoms", "program": "Our DFT code, after the semilocal runs in VASP 6.6.1, with our own scripts for the search, the relaxations and the size correction", "known_error": "As it's run here, against 9 measured levels of interstitials (all in Si or Ge), this method was 0.23 eV off on average, or 20% of the gap (54% at worst), and mostly too high, where guessing mid-gap is 26% off. Any that it didn't find in the gap (2) count as at its edge. That missed our pass mark, since it lacked over a fifth of the levels. It gave no value for 1 more. As it's run here, against 31 measured levels of 4d and 5d metals on a site (21 in Si or Ge), this method was 0.17 eV off on average, or 13% of the gap (32% at worst), and mostly too high, where guessing mid-gap is 25% off. Any that it didn't find in the gap (6) count as at its edge. That passed our mark. It gave no value for 2 more. The tests of the method as it's run here weren't blind: the calculation, and our rules for which values count, were refined after results on those cases had been seen, though nothing was fitted to them."}, "values": {"host_band_gap_eV": 4.66, "stable_charges": null, "transition_levels": [{"charges": "+7/+5", "above_valence_band_eV": null, "below_conduction_band_eV": null}, {"charges": "+5/+4", "above_valence_band_eV": 1.33, "below_conduction_band_eV": 3.33}, {"charges": "+4/+2", "above_valence_band_eV": 2.36}, {"charges": "+2/+1", "above_valence_band_eV": null, "below_conduction_band_eV": null}, {"charges": "+1/0", "above_valence_band_eV": null, "below_conduction_band_eV": null}], "capture_of_a_carrier": {"charge_before": 5, "captures": "electron", "zero_phonon_line_eV": 3.33, "relaxation_energy_eV": 1.38, "mean_phonon_energy_meV": null, "huang_rhys_factor": null, "classical_barrier_to_nonradiative_capture_eV": null, "emission_peak_if_radiative_eV": 1.94, "emission_width_at_300_K_eV": null}}}}, "formation_energy_from_the_elements_in_mid_gap": {"about": "The guest comes from its element at 0 K, and any atom that it replaces returns to its own, so no compound limits their chemical potentials. The Fermi level is in the middle of HSE06's gap, and each method has its own lowest charge there. The elements have r²SCAN's structures and magnetic orders in each method, but for weak moments and moves worth under 0.05 eV, and any change that r²SCAN found in a larger supercell is added in each. Unless it's noted otherwise, the r²SCAN and rev-vdW-DF2 values are VASP's, shifted by our DFT code's difference from it on single points in r²SCAN. The HSE06 value comes from the same code and supercells as its levels, with no dispersion forces. The rev-vdW-DF2 value comes from single points in VASP on r²SCAN's structures and spins, at each charge within 0.5 eV of the lowest in r²SCAN. HSE06's and rev-vdW-DF2's formation energies haven't been checked against measurements. The shift of VASP's values is 0.21 eV downwards.", "r²SCAN": {"program": "VASP, shifted towards our DFT code", "charge": 2, "energy_eV": 1.04}, "HSE06": {"no_value": "It isn't settled in this method."}, "rev-vdW-DF2": {"program": "VASP, shifted towards our DFT code", "charge": 2, "energy_eV": 1.18}, "agreement": {"on_the_sign": "they agree", "spread_eV": 0.14, "spread_as_percent_of_the_mean_size": 13}}, "explaining_quantities": {"about": "These are for the first supercell, and the charges that came out stable, except those whose energy is only an estimate. Each functional relaxes from the last one's structure, and stops once it's predicted to gain under 8 meV more (16 in r²SCAN, after its first step), so distances may be a few hundredths of an Å off its own minimum, or still the last one's. One k-point can split bonds that should be equal, by as much as 6% for a soft centre in a narrow gap, and so a splitting of that size doesn't show a real distortion. A guest's move off its site may be false too. Orbitals are Kohn–Sham ones at the supercell's one k-point, which misses the band edges, and count from that functional's own valence-band top with no correction for the cell's charge, so they aren't transition levels. The nearest atoms needn't all be bonded.", "host_band_edges_on_r²SCAN's_structure_with_the_mean_potentials_aligned": {"r²SCAN": {"valence_band_top_eV": 0.0, "conduction_band_bottom_eV": 2.51}, "HSE06": {"valence_band_top_eV": -0.63, "conduction_band_bottom_eV": 3.0}}, "host_static_permittivity_in_r²SCAN_principal_values": [27.2, 58.1, 58.1], "r²SCAN": {"moments_and_shares": "within VASP's atomic spheres", "by_charge": {"+7": {"is_settled": false, "nearest_atoms_Å": {"O": [1.88, 1.89, 1.89, 1.91, 1.97, 2.05]}, "largest_move_of_a_host_atom_Å": 2.81, "the_cell's_moment_μB": 1, "moment_on_the_guest_μB": 0.29, "highest_filled_orbital": {"eV": -0.15, "percent_on_the_guest": 1}, "lowest_empty_orbital": {"eV": 0.28, "percent_on_the_guest": 25}}, "+6": {"is_settled": false, "nearest_atoms_Å": {"O": [1.88, 1.91, 1.91, 1.92, 2.0, 2.05]}, "largest_move_of_a_host_atom_Å": 2.79, "the_cell's_moment_μB": 2, "moment_on_the_guest_μB": 0.64, "highest_filled_orbital": {"eV": -0.09, "percent_on_the_guest": 1}, "lowest_empty_orbital": {"eV": 0.6, "percent_on_the_guest": 38}}, "+4": {"nearest_atoms_Å": {"O": [1.98, 1.98, 2.03, 2.03, 2.03, 2.04]}, "largest_move_of_a_host_atom_Å": 0.28, "the_cell's_moment_μB": 0, "highest_filled_orbital": {"eV": -0.01, "percent_on_the_guest": 33}, "lowest_empty_orbital": {"eV": 2.75, "percent_on_the_guest": 32}}, "+2": {"no_atom_moved_in_this_functional": true, "nearest_atoms_Å": {"O": [2.02, 2.02, 2.03, 2.03]}, "largest_move_of_a_host_atom_Å": 0.21, "the_cell's_moment_μB": 0, "highest_filled_orbital": {"eV": 0.52, "percent_on_the_guest": 57}, "lowest_empty_orbital": {"eV": 2.93, "percent_on_the_guest": 0}}}}, "HSE06": {"moments_and_shares": "Hirshfeld's and Voronoi's, in our DFT code", "by_charge": {"+7": {"is_settled": false, "nearest_atoms_Å": {"O": [1.89, 1.9, 1.91, 1.93, 1.96, 2.0]}, "largest_move_of_a_host_atom_Å": 2.81, "the_cell's_moment_μB": 1, "moment_on_the_guest_μB": 0.21, "highest_filled_orbital": {"eV": -0.16, "percent_on_the_guest": 1}, "lowest_empty_orbital": {"eV": 1.75, "percent_on_the_guest": 21}}, "+6": {"is_settled": false, "nearest_atoms_Å": {"O": [1.86, 1.88, 1.93, 1.94, 1.98, 2.02]}, "largest_move_of_a_host_atom_Å": 2.82, "the_cell's_moment_μB": 2, "moment_on_the_guest_μB": 0.57, "highest_filled_orbital": {"eV": -0.08, "percent_on_the_guest": 5}, "lowest_empty_orbital": {"eV": 1.8, "percent_on_the_guest": 30}}, "+5": {"is_settled": false, "nearest_atoms_Å": {"O": [1.89, 1.91, 1.95, 1.98, 1.99, 2.01]}, "largest_move_of_a_host_atom_Å": 2.81, "the_cell's_moment_μB": 1, "moment_on_the_guest_μB": 0.4, "highest_filled_orbital": {"eV": 0.18, "percent_on_the_guest": 27}, "lowest_empty_orbital": {"eV": 1.82, "percent_on_the_guest": 35}}, "+4": {"is_settled": false, "nearest_atoms_Å": {"O": [1.96, 1.97, 2.01, 2.01, 2.02, 2.03]}, "largest_move_of_a_host_atom_Å": 0.29, "the_cell's_moment_μB": 0, "highest_filled_orbital": {"eV": -0.02, "percent_on_the_guest": 20}, "lowest_empty_orbital": {"eV": 4.1, "percent_on_the_guest": 13}}, "+2": {"is_settled": false, "nearest_atoms_Å": {"O": [2.01, 2.01, 2.01, 2.01]}, "largest_move_of_a_host_atom_Å": 0.19, "the_cell's_moment_μB": 0, "highest_filled_orbital": {"eV": 0.63, "percent_on_the_guest": 52}, "lowest_empty_orbital": {"eV": 4.14, "percent_on_the_guest": 0}}}}, "DD-RSH-CAM": {"moments_and_shares": "Hirshfeld's and Voronoi's, in our DFT code", "by_charge": {"+7": {"is_settled": false, "nearest_atoms_Å": {"O": [1.9, 1.93, 1.94, 1.94, 1.95, 1.97]}, "largest_move_of_a_host_atom_Å": 2.83, "the_cell's_moment_μB": 3, "moment_on_the_guest_μB": 0.31, "highest_filled_orbital": {"eV": -0.13, "percent_on_the_guest": 1}, "lowest_empty_orbital": {"eV": 3.13, "percent_on_the_guest": 13}}, "+5": {"is_settled": false, "nearest_atoms_Å": {"O": [1.92, 1.94, 1.96, 1.98, 1.98, 2.0]}, "largest_move_of_a_host_atom_Å": 2.82, "the_cell's_moment_μB": 1, "moment_on_the_guest_μB": 0.12, "highest_filled_orbital": {"eV": 0.14, "percent_on_the_guest": 28}, "lowest_empty_orbital": {"eV": 3.62, "percent_on_the_guest": 10}}, "+4": {"is_settled": false, "nearest_atoms_Å": {"O": [1.95, 1.95, 2.01, 2.01, 2.01, 2.01]}, "largest_move_of_a_host_atom_Å": 0.28, "the_cell's_moment_μB": 0, "highest_filled_orbital": {"eV": -0.07, "percent_on_the_guest": 15}, "lowest_empty_orbital": {"eV": 5.04, "percent_on_the_guest": 21}}, "+2": {"is_settled": false, "nearest_atoms_Å": {"O": [2.0, 2.01, 2.01, 2.01]}, "largest_move_of_a_host_atom_Å": 0.19, "the_cell's_moment_μB": 0, "highest_filled_orbital": {"eV": 0.69, "percent_on_the_guest": 60}, "lowest_empty_orbital": {"eV": 5.12, "percent_on_the_guest": 0}}}}}, "structure": {"host": {"relaxed_in": "r²SCAN", "relaxed_by": "our DFT code", "origin_choice": 2, "cell": {"a": 3.778, "c": 9.58}, "sites": [["Ti", "4a", 0, 0.75, 0.125], ["O", "8e", 0, 0.25, 0.0823]], "starting_structure": "a measured one from the Crystallography Open Database"}, "defect_in_r²SCAN": {"supercell_vectors_Å": [[0.0, 0.0, 9.58], [-7.555, 7.555, 0.0], [-9.444, -1.889, 4.79]], "the_16_nearest_atoms_from_the_guest_by_charge_Å": {"+7, not settled": [["O", -0.03, -1.85, -0.32], ["O", 1.85, -0.01, 0.37], ["O", -0.03, 1.86, -0.36], ["O", -0.13, 0.01, 1.9], ["O", -1.96, 0.02, -0.2], ["O", 0.01, -0.01, -2.05], ["Ti", -1.99, 0.01, -2.06], ["Ti", 1.88, -0.04, 2.49], ["Ti", 0.09, 2.07, -2.45], ["Ti", 0.12, -2.07, -2.47], ["Ti", -2.03, 0.02, 2.61], ["O", -1.95, -1.73, -2.72], ["O", 1.73, 1.86, 2.8], ["O", -1.96, 1.74, -2.72], ["O", 1.76, -1.89, 2.79], ["O", 1.87, 1.92, -2.77]], "+6, not settled": [["O", -0.01, -1.85, -0.33], ["O", -0.03, 1.87, -0.37], ["O", -0.16, 0.02, 1.9], ["O", 1.86, 0.02, 0.45], ["O", -1.99, 0.02, -0.17], ["O", 0.01, 0.0, -2.05], ["Ti", -1.98, 0.02, -2.02], ["Ti", 1.86, -0.02, 2.46], ["Ti", 0.1, 2.07, -2.42], ["Ti", 0.11, -2.06, -2.45], ["Ti", -2.04, 0.02, 2.62], ["O", -1.95, -1.72, -2.7], ["O", -1.96, 1.75, -2.7], ["Ti", 3.78, 0.0, -0.06], ["O", 1.74, 1.87, 2.82], ["O", 1.76, -1.88, 2.81]], "+4": [["O", -0.01, 1.12, 1.63], ["O", 0.02, -1.12, -1.63], ["O", -1.65, 0.88, -0.79], ["O", 1.66, -0.87, 0.78], ["O", -1.65, -0.87, 0.8], ["O", 1.66, 0.88, -0.8], ["Ti", -2.05, -1.06, -1.33], ["Ti", 2.05, 1.07, 1.33], ["Ti", -2.09, 1.07, 1.34], ["Ti", 2.1, -1.07, -1.34], ["O", 0.03, -2.86, 1.59], ["O", -0.02, 2.86, -1.59], ["O", -1.98, -2.84, -0.79], ["O", 2.0, 2.84, 0.79], ["O", -2.02, 2.84, 0.77], ["O", 2.04, -2.84, -0.77]], "+2": [["O", -2.0, -0.01, -0.24], ["O", 0.0, 2.0, 0.25], ["O", 0.0, -2.01, 0.24], ["O", 2.02, -0.01, -0.24], ["Ti", 2.01, 2.0, 0.01], ["O", 0.0, -0.03, -2.83], ["Ti", -2.01, 2.01, 0.0], ["O", 0.02, -0.02, 2.84], ["Ti", -2.01, -2.02, 0.0], ["Ti", 2.01, -2.03, 0.01], ["Ti", 0.0, 1.87, 2.41], ["Ti", -1.89, -0.02, -2.4], ["Ti", 1.9, -0.01, -2.4], ["Ti", 0.0, -1.91, 2.41], ["O", 1.88, 1.86, -1.94], ["O", -1.9, 1.86, -1.95]]}}}, "notes": {"on all the methods": ["Charges from +7 to +2 were calculated, in a supercell of 72 atoms whose images lie 9.6 Å apart. There, at one mean-value k-point, away from Γ, VASP relaxed 54 defect structures with PBEsol, and then, with r²SCAN, the best at each charge that the defect held. A relaxation stops, often at its first step in the second functional, once it is predicted to gain under 4 meV more in the first or 8 meV in the second (16 after its first step), and that gain is counted. One that runs out of steps may have up to 50 meV left. The size correction (after Kumagai and Oba) uses a static permittivity of 27 to 58 by axis. Of the structures in PBEsol, 36 began from random places, at charges of +5, +4 and +2. Where PBEsol left other forms near the best there, the lowest few were relaxed in r²SCAN too. Last, five in PBEsol began from the best structure of a nearby charge. That stage found no clearly lower state that is counted. After all that, three more structures were supplied, since other runs of ours suggested a lower state or a further stable charge. At +7, +6 and +5 there were three that we had reached by relaxations, at this charge or others, from a starting structure with the guest in a host atom's place and that atom beside it. Each was relaxed in r²SCAN in the first supercell and, if it was sound there, in the larger one, which decides. That lowered r²SCAN's own state by 0.19 eV at +5. At +7 and +6 it gave the only state that the defect holds by itself in r²SCAN. This study's search in PBEsol hadn't reached +7 and +6. Each form that we had reached so was also tried in PBEsol at any nearby charge where it seemed promising, and only the best were supplied.", "But for what was supplied, only its likeliest places and some random ones were calculated, so a lower one may have been missed.", "A guest that takes a host atom's site, and leaves that atom between the others, can count as this defect too, but the search often misses such forms. The values aren't compared with those of the two as separate defects, which may cost less.", "Only the nearest neighbours are listed, so longer bonds may be left out.", "Every value leaves out spin–orbit coupling, which in r²SCAN hardly changes the host's gap. It is strong in the 5d shell of Pt, so any level or spin that involves that shell is less sure.", "The host was relaxed with its symmetry kept. On a coarser k-mesh that both codes took, VASP's gap with the supercell's PAW files differs from our DFT code's in HSE06 by −0.082 eV (−2.3%), and in DD-RSH-CAM by −0.095 eV (−2.1%). The conduction-band bottom is set by our DFT code's gap, so depths below it from VASP's cells would change by as much against VASP's own.", "DD-RSH-CAM's share of exact exchange comes from the electronic permittivity in r²SCAN, and wasn't made self-consistent. Fitted to the screening in the random-phase approximation on r²SCAN's bands, its inverse range is 1.39 Å⁻¹.", "The search can still miss a lower structure. In 91 settled defects of a random sample, twelve further random starting structures at each charge that they held lowered the least energy at some Fermi level by over 0.1 eV in 11, in r²SCAN's first supercell. The median of those falls was 0.4 eV (17% of the gap), and the largest 1.9 eV. Counting unstable charges too, 27 of 424 states fell by over 0.1 eV. This record's values include no such further random structures.", "To scale any error here, 0.1 eV is 2.8% of this crystal's gap in HSE06. The tests and other runs of ours that the methods' notes cite mostly used earlier builds of the programs."], "on r²SCAN": ["Aligned by the mean electrostatic potential, HSE06's valence-band top lies 0.63 eV below r²SCAN's, and its conduction-band bottom 0.49 eV above r²SCAN's, whose gap is 2.51 eV with the supercell's settings. Unless it is said below, a deep level stays put while those edges move, so its depth changes by that edge's shift.", "With r²SCAN, VASP also relaxed the states that are stable or nearly so in a larger supercell, of 144 atoms whose images lie 12.2 Å apart, and corrected them likewise. That changed their energies by +0.13 eV at +7, +0.07 eV at +6, +0.05 eV at +5, +0.03 eV at +4, +0.08 eV at +3 and +0.02 eV at +2. The results include those changes, while the structures and the relaxation that follows a capture are the first cell's. Any other charge takes the change of the nearest one that was repeated. Counting from the valence-band top, the first cell alone gave (+7/+6) at 0.32 eV; (+6/+4) at 0.68 eV; (+4/+2) at 1.82 eV; (+2/+1) not settled; (+1/0) not settled. Not all of that is settled.", "The level (+4/+2) takes more than one electron at once (negative U), and there the charge +3 lies 0.59 eV higher. It isn't known whether the defect can turn negative.", "At a charge of +4, it has 6 O at 1.98 to 2.04 Å. At a charge of +2, it has 4 O at 2.02 Å. At a charge of +6, with two unpaired electrons and 67% of the atoms' spin on one Pt and two O, it has 6 O at 1.88 to 2.05 Å, and one Ti atom has moved 2.8 Å away from it. At a charge of +7, with one unpaired electron and 75% of the atoms' spin on four O and one Pt, it has 6 O at 1.88 to 2.05 Å, and one Ti atom has moved 2.8 Å away from it.", "The following capture's numbers are only for information, and aren't settled, since the energy of one of its two charges isn't. At a charge of +6 the defect can capture an electron from the conduction-band bottom, which frees 2.94 eV. The atoms then move, by 1.7 amu^½ Å in mass-weighted distance, and give 0.60 eV to phonons, so the emission peaks at 2.34 eV. Of that relaxation, 0.19 eV is the correction for the cell's size, mostly for the ions' polarisation beyond it. The motion and its forces are only those within the cell. By the forces that set off that motion, the phonons' mean energy is 67 meV, and so the Huang–Rhys factor is 9.0. That makes the band 0.47 eV wide at half its height in the cold, and 0.51 eV at 300 K. The two states' parabolas cross 2.3 eV up, which is the classical barrier to capture without light. Any error in HSE06's gap passes into these energies. This capture is at the level (+6/+5), 0.70 eV above the valence-band top and 2.94 eV below the conduction-band bottom. That isn't among the levels above, since the state at a charge of +5 misses being stable by 0.04 eV where it comes nearest. In that state, with one unpaired electron and 56% of the atoms' spin on one Pt and one O, it has 6 O at 1.91 to 2.04 Å, and one Ti atom has moved 2.8 Å away from it.", "Where Pt has a partly filled d or f shell, its levels are less sure, since r²SCAN misplaces such a shell. At a charge of +7 the correction for the cell's size is 3.3 eV. It takes the charge as a point, and hasn't been tested here at so high a charge, so what rests on that state is less sure than usual. The study stops at a charge of +7, though the defect may have more electrons to lose. So a level may be missing, and the formation energy too high where the Fermi level is low.", "These further numbers aren't settled. With a calculated band mass of 0.63 free-electron masses, a hydrogen-like model would bind the electron at a charge of +1 by roughly 0.017 eV.", "At a charge of +7, but for the move of the valence-band top to HSE06's, holes are bound hardly more deeply than in the perfect crystal, if at all, and may lie on the host. So that charge isn't counted. At a charge of +6, but for the move of the valence-band top to HSE06's, holes are bound hardly more deeply than in the perfect crystal, if at all, and may lie on the host. So that charge isn't counted. Whether a charge more positive than +4 is stable isn't known, since that turns on an energy that this method can't give. Whether a charge more negative than +2 is stable isn't known, since that turns on an energy that this method can't give.", "These numbers aren't settled, and are only for information. With the Fermi level at the valence-band top, the formation energy came out at −7.81 eV at a charge of +7, −7.54 eV at +6, −6.85 eV at +5, 1.02 eV or less at +1 and 4.65 eV or less at 0. A bound isn't a run's energy, but that of the next charge with a weakly bound carrier added. Counted from the valence-band top, the runs put the level (+7/+6) at 0.27 eV and the level (+6/+4) at 0.66 eV.", "With the Fermi level less than 1.56 eV above the valence-band top its energy is below zero, so it would form until it had pushed the Fermi level back.", "The size correction reaches 1.7 eV in the first supercell, so the energy at a charge of +4 is less sure. In such a compound of Ti, HSE06's gap may be too wide as well as too narrow, and the levels' depths err with it. The edges' error also passes into the formation energies of charged states, and of those with a shallow or localised carrier.", "The chemical potentials rest on energies at 0 K in r²SCAN, by our DFT code, of the elements, the host and any competing phases, each relaxed within its symmetry and searched for lower magnetic states in small cells. Those phases were picked from lists of known and predicted crystals by earlier calculations and learned potentials' estimates, so one may have been missed. Unmeasured cells that seem to be only the host with a little of the guest weren't counted.", "At a charge of +7 and +6 it has in effect taken one Ti's site in the first supercell, so the atom without a site is the host's."], "on HSE06": ["Our DFT code then relaxed the perfect cell and seven of the defect's structures in HSE06, on the same lattice. The perfect cell's atoms moved by up to 0.01 Å, which gained 0.06 eV, and the defect's structures were given the same moves beforehand. The valence-band top and the gap of 3.67 eV are HSE06's by our DFT code for the crystal's own cell, whose atoms were relaxed likewise, but on a k-mesh and with its symmetry kept. That widened the gap by 0.04 eV.", "The study in r²SCAN has these doubts. At a charge of +7, but for the move of the valence-band top to HSE06's, holes are bound hardly more deeply than in the perfect crystal, if at all, and may lie on the host. So that charge isn't counted. At a charge of +6, but for the move of the valence-band top to HSE06's, holes are bound hardly more deeply than in the perfect crystal, if at all, and may lie on the host. So that charge isn't counted. Whether a charge more positive than +4 is stable isn't known, since that turns on an energy that this method can't give. Whether a charge more negative than +2 is stable isn't known, since that turns on an energy that this method can't give. The hybrid started only from what was supplied, and from that study's structures, so a level beside a charge of +7, +6, +1 and 0 isn't settled here either.", "At each structure's end our DFT code searched for a lower electronic state, with the net spin free. The atoms were held in that search, so it can miss a state that is lower only once they have moved. For the states that count it found none more than 0.03 eV lower.", "Last, this hybrid relaxed the defect straight from each supplied structure. At +7, +6 and +5 that gave the state that counts, whose gain on relaxing is from there.", "With r²SCAN, VASP also relaxed the states that are stable or nearly so in a larger supercell, of 144 atoms whose images lie 12.2 Å apart, and corrected them likewise. That changed their energies by +0.13 eV at +7, +0.07 eV at +6, +0.05 eV at +5, +0.03 eV at +4, +0.08 eV at +3 and +0.02 eV at +2. HSE06 wasn't run in that cell, and its energies at those charges are given the same changes. Any other charge takes the change of the nearest one that was repeated.", "As the Fermi level rises through the gap, the defect's charge seems to go from +7 to +6, then +5, then +4, then +2, then +1, then 0. (+7/+6) isn't settled, and came out 0.25 eV above the valence-band top and 3.42 eV below the conduction-band bottom. (+6/+5) isn't settled, and came out 0.53 eV above the valence-band top and 3.14 eV below the conduction-band bottom. (+5/+4) lies 0.70 eV above the valence-band top and 2.98 eV below the conduction-band bottom. (+4/+2) lies 1.97 eV above the valence-band top and 1.70 eV below the conduction-band bottom. It takes more than one electron at once (negative U), and there the charge +3 lies 0.64 eV higher. (+2/+1) isn't settled: at a charge of +1, its electron might trap itself in so polar a crystal, and no distortion that would trap it was calculated. (+1/0) isn't settled: at a charge of +1, its electron might trap itself in so polar a crystal, and no distortion that would trap it was calculated. It isn't known whether the defect can turn negative.", "Counting from the valence-band top, the study from r²SCAN's energies, in HSE06's gap of 3.63 eV on r²SCAN's structure, has (+7/+6) at 0.27 eV; (+6/+4) at 0.66 eV; (+4/+2) at 1.81 eV; (+2/+1) not settled; (+1/0) not settled. Not all of that study's levels are settled.", "At a charge of +4, it has 6 O at 1.96 to 2.03 Å. At a charge of +5, with one unpaired electron and 66% of the atoms' spin on one Pt and one O, it has 6 O at 1.89 to 2.01 Å, and one Ti atom has moved 2.8 Å away from it. At a charge of +6, with two unpaired electrons and 85% of the atoms' spin on two O and one Pt, it has 6 O at 1.86 to 2.02 Å, and one Ti atom has moved 2.8 Å away from it. At a charge of +2, it has 4 O at 2.01 Å. At a charge of +7, with one unpaired electron and 78% of the atoms' spin on three O, it has 6 O at 1.89 to 2.00 Å, and one Ti atom has moved 2.8 Å away from it.", "The defect's own relaxation in HSE06 gained 0.32 eV at +7, 0.18 eV at +6, 0.11 eV at +5, 0.08 eV at +4, 0.05 eV at +3 and 0.02 eV at +2.", "At a charge of +5 the defect can capture an electron from the conduction-band bottom, which frees 2.98 eV. The atoms then rearrange, by 36.8 amu^½ Å in mass-weighted distance, and give 0.84 eV to phonons, so the emission peaks at 2.14 eV. Of that relaxation, 0.18 eV is the correction for the cell's size, mostly for the ions' polarisation beyond it. The motion and its forces are only those within the cell. An atom moves by 1.5 Å or more, even to the nearest copy of the final structure. Any error in HSE06's gap passes into these energies. So this capture's relaxation may include a step from one well to another, which one pair of parabolas doesn't describe, and no phonon energy, Huang–Rhys factor, barrier or width is given. This isn't the light of a transition within Pt's own d or f shells, which wasn't calculated. This hybrid's light, as it's calculated here, wasn't checked against measurement. The guest has a host atom's site at a charge of +5 but not at +4, so the zero-phonon line and any relaxation energy include that rearrangement, which a capture may not bring about.", "Where Pt has a partly filled d or f shell, its levels are less sure, since its starting structures and spins come mostly from semilocal functionals, and a hybrid too can misplace such a shell. That near the valence-band top, and at so high a charge, (+7/+6) may not lie in the gap at all, given the error of the correction for the cell's size. At a charge of +7 the correction for the cell's size is 0.9 eV. It takes the charge as a point, and hasn't been tested here at so high a charge, so what rests on that state is less sure than usual. The study stops at a charge of +7, though the defect may have more electrons to lose. So a level may be missing where the Fermi level is low.", "In such a compound of Ti, HSE06's gap may be too wide as well as too narrow, and the levels' depths err with it.", "The search can miss holes that are trapped on separate anions, and the hybrid was given a further start for them only where its notes say so, on one choice of atoms. So a state with several holes may lie lower than any here, by some tenths of an eV or more, which would move or add levels on the valence band's side.", "At a charge of +7, +6 and +5 it has in effect taken one Ti's site in the first supercell, so the atom without a site is the host's."], "on DD-RSH-CAM": ["Our DFT code then relaxed the perfect cell and seven of the defect's structures in DD-RSH-CAM, on the same lattice. The perfect cell's atoms moved by up to 0.02 Å, which gained 0.19 eV, and the defect's structures were given the same moves beforehand. The valence-band top and the gap of 4.66 eV are DD-RSH-CAM's by our DFT code for the crystal's own cell, whose atoms were relaxed likewise, but on a k-mesh and with its symmetry kept. That widened the gap by 0.09 eV. DD-RSH-CAM's share of exact exchange falls from 100% at short range to 17% at long range, which is the inverse of the crystal's electronic permittivity, and is half way between at 0.3 Å. Where a band edge is made of d levels whose shell isn't full, DD-RSH-CAM's gap can be far too wide: by 1 to 3 eV in the monoxides from MnO to NiO (Liu et al., 2020, J. Phys.: Condens. Matter 32, 015502). In our tests it is 0.7 eV too wide in TiO₂, whose shell is empty, and in LiCoO₂, whose cobalt has no moment, it is 6.5 eV where HSE06 gives 4.2.", "The study in r²SCAN has these doubts. At a charge of +7, but for the move of the valence-band top to HSE06's, holes are bound hardly more deeply than in the perfect crystal, if at all, and may lie on the host. So that charge isn't counted. At a charge of +6, but for the move of the valence-band top to HSE06's, holes are bound hardly more deeply than in the perfect crystal, if at all, and may lie on the host. So that charge isn't counted. Whether a charge more positive than +4 is stable isn't known, since that turns on an energy that this method can't give. Whether a charge more negative than +2 is stable isn't known, since that turns on an energy that this method can't give. The hybrid started only from what was supplied, and from that study's structures, so a level beside a charge of +7, +6, +1 and 0 isn't settled here either.", "At each structure's end our DFT code searched for a lower electronic state, with the net spin free. The atoms were held in that search, so it can miss a state that is lower only once they have moved. At a charge of +7 the state that counts is that search's, with three unpaired electrons, and lies 0.05 eV below the state with one unpaired electron from which the search began, which is part of its gain on relaxing.", "Last, this hybrid relaxed the defect straight from each supplied structure. At +7, +6 and +5 that gave the state that counts, whose gain on relaxing is from there.", "With r²SCAN, VASP also relaxed the states that are stable or nearly so in a larger supercell, of 144 atoms whose images lie 12.2 Å apart, and corrected them likewise. That changed their energies by +0.13 eV at +7, +0.07 eV at +6, +0.05 eV at +5, +0.03 eV at +4, +0.08 eV at +3 and +0.02 eV at +2. DD-RSH-CAM wasn't run in that cell, and its energies at those charges are given the same changes. Any other charge takes the change of the nearest one that was repeated.", "As the Fermi level rises through the gap, the defect's charge seems to go from +7 to +5, then +4, then +2, then +1, then 0. (+7/+5) isn't settled, and came out 1.03 eV above the valence-band top and 3.63 eV below the conduction-band bottom. It takes more than one electron at once, but there the charge +6 lies 0.06 eV higher, so near that a negative U isn't shown. (+5/+4) lies 1.33 eV above the valence-band top and 3.33 eV below the conduction-band bottom. (+4/+2) lies 2.36 eV above the valence-band top and 2.30 eV below the conduction-band bottom. It takes more than one electron at once (negative U), and there the charge +3 lies 0.58 eV higher. (+2/+1) isn't settled: at a charge of +1, its electron might trap itself in so polar a crystal, and no distortion that would trap it was calculated. (+1/0) isn't settled: at a charge of +1, its electron might trap itself in so polar a crystal, and no distortion that would trap it was calculated. It isn't known whether the defect can turn negative.", "Counting from the valence-band top, the study from r²SCAN's energies, in HSE06's gap of 3.6 eV, has (+7/+6) at 0.27 eV; (+6/+4) at 0.66 eV; (+4/+2) at 1.81 eV; (+2/+1) not settled; (+1/0) not settled. That puts (+7/+6) 3.36 eV, (+6/+4) 2.97 eV and (+4/+2) 1.82 eV below HSE06's conduction-band bottom. Not all of that study's levels are settled.", "At a charge of +4, it has 6 O at 1.95 to 2.01 Å. At a charge of +5, with one unpaired electron and 79% of the atoms' spin on one O, it has 6 O at 1.92 to 2.00 Å, and one Ti atom has moved 2.8 Å away from it. At a charge of +2, it has 4 O at 2.01 Å. At a charge of +7, with three unpaired electrons and 80% of the atoms' spin on three O, it has 6 O at 1.90 to 1.97 Å, and one Ti atom has moved 2.8 Å away from it.", "The defect's own relaxation in DD-RSH-CAM gained 0.84 eV at +7, 0.62 eV at +6, 0.54 eV at +5, 0.17 eV at +4, 0.11 eV at +3 and 0.06 eV at +2.", "At a charge of +5 the defect can capture an electron from the conduction-band bottom, which frees 3.33 eV. The atoms then rearrange, by 37.2 amu^½ Å in mass-weighted distance, and give 1.38 eV to phonons, so the emission peaks at 1.94 eV. Of that relaxation, 0.21 eV is the correction for the cell's size, mostly for the ions' polarisation beyond it. The motion and its forces are only those within the cell. An atom moves by 1.5 Å or more, even to the nearest copy of the final structure. Any error in DD-RSH-CAM's gap passes into these energies. So this capture's relaxation may include a step from one well to another, which one pair of parabolas doesn't describe, and no phonon energy, Huang–Rhys factor, barrier or width is given. This isn't the light of a transition within Pt's own d or f shells, which wasn't calculated. This hybrid's light, as it's calculated here, wasn't checked against measurement. The guest has a host atom's site at a charge of +5 but not at +4, so the zero-phonon line and any relaxation energy include that rearrangement, which a capture may not bring about.", "Where Pt has a partly filled d or f shell, its levels are less sure, since its starting structures and spins come mostly from semilocal functionals, and a hybrid too can misplace such a shell. At a charge of +7 the correction for the cell's size is 1.1 eV. It takes the charge as a point, and hasn't been tested here at so high a charge, so what rests on that state is less sure than usual. The study stops at a charge of +7, though the defect may have more electrons to lose. So a level may be missing where the Fermi level is low.", "The search can miss holes that are trapped on separate anions, and the hybrid was given a further start for them only where its notes say so, on one choice of atoms. So a state with several holes may lie lower than any here, by some tenths of an eV or more, which would move or add levels on the valence band's side.", "At a charge of +7 and +5 it has in effect taken one Ti's site in the first supercell, so the atom without a site is the host's."]}, "run_times": ["HSE06 single point, with a search for lower states, in our DFT code (72 atoms): 349 s on 8 vCPUs (AMD EPYC).", "HSE06 relaxation, with a search for lower states, in our DFT code, 5 runs (72 to 73 atoms): 170 to 1,418 s each on 8 vCPUs (AMD EPYC, Intel Xeon).", "HSE06 band edges of the host in our DFT code (6 atoms): 8 s on 16 vCPUs (AMD EPYC).", "HSE06 relaxation of the host's own cell in our DFT code (6 atoms): 70 s on 8 vCPUs (Intel Xeon).", "HSE06 band edges of the host in our DFT code (6 atoms): 18 s on 8 vCPUs (AMD EPYC).", "DD-RSH-CAM single point, with a search for lower states, in our DFT code (72 atoms): 396 s on 8 vCPUs (AMD EPYC).", "DD-RSH-CAM relaxation, with a search for lower states, in our DFT code, 5 runs (72 to 73 atoms): 197 to 2,329 s each on 8 vCPUs (AMD EPYC, Intel Xeon).", "DD-RSH-CAM band edges of the host in our DFT code (6 atoms): 13 s on 16 vCPUs (AMD EPYC).", "DD-RSH-CAM relaxation of the host's own cell in our DFT code (6 atoms): 35 s on 8 vCPUs (AMD EPYC).", "DD-RSH-CAM band edges of the host in our DFT code (6 atoms): 32 s on 8 vCPUs (AMD EPYC).", "HSE06 relaxation, with a search for lower states, in our DFT code, 4 runs (73 atoms): 18 to 39 s each on one H100.", "HSE06 single point, with a search for lower states, in our DFT code (73 atoms): 11 s on one H100.", "DD-RSH-CAM relaxation, with a search for lower states, in our DFT code, 4 runs (73 atoms): 32 to 67 s each on one H100.", "DD-RSH-CAM single point, with a search for lower states, in our DFT code (73 atoms): 13 s on one H100.", "HSE06 single point of a reference in our DFT code (1 atoms): 17 s on 8 vCPUs (AMD EPYC).", "r²SCAN single point, with a search for lower states, in our DFT code, 5 runs (72 to 73 atoms): 43 to 480 s each on 8 vCPUs (AMD EPYC, AMD EPYC 9755, Intel Xeon).", "r²SCAN single point of a reference in our DFT code (1 atoms): 3 s on 8 vCPUs (AMD EPYC).", "G₀W₀ of the host in our DFT code (6 atoms): 77 s on 16 vCPUs (Intel Xeon).", "G₀W₀ of a doped supercell in our DFT code, 2 runs (73 atoms): 202 to 207 s each on 16 vCPUs (Intel Xeon)."]}